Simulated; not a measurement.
{"property": "hyperfine couplings of a paramagnetic defect, as ESR and ENDOR would see them", "host": "wurtzite AlN", "formula": "AlN", "defect": "O on a site of N next to Y on a site of Al", "symbol": "O_N–Y_Al", "charge": 0, "spin_S": "1/2", "method": "Every coupling is calculated by DFT, and not measured, in the plane-wave PAW program VASP 6.6.1 (a patched build), with the tensors as in Szász, Hornos, Marsman and Gali (Phys. Rev. B 88, 075202). Each is under its method's name: the screened hybrid HSE06; DD-PBE0, an unscreened hybrid with a share of 1/ε∞ = 0.236 of exact exchange (with ε∞ from r²SCAN in our DFT code); the meta-GGA r²SCAN; or the GGA PBEsol. With less exact exchange a trapped carrier tends to spread further. The cell has 160 sites, on r²SCAN's lattice from our DFT code, with the Γ point alone, a cutoff of 400 eV and the PAW files Al_GW, N, O and Y_sv. The starting structure and the spin came from an earlier search over sites, shapes and spins, in r²SCAN and HSE06 in our DFT code. HSE06 relaxed it at that spin, aiming at forces under 0.05 eV/Å. Each method was then made self-consistent at that one structure and spin, from HSE06's orbitals. To show the one k-point's error, which is probably smaller in the hybrids, PBEsol was also run on a 2×2×2 Monkhorst–Pack mesh. The contact term includes VASP's perturbative term for the core's polarisation at N and O, which VASP finds with a GGA's potential in every method. It leaves out the frozen core's polarisation at Al and Y. The calculation is scalar-relativistic, with no spin–orbit coupling, and so has no g shift and no orbital term. It has no vibrations either. Nuclear spins, moments and abundances are from EasySpin's table, after Stone (IAEA INDC(NDS)-0658 and 0650).", "lab_check": "For nuclei other than transition-metal guests' own, the method passed its check against 73 measured couplings of 45 centres: HSE06's median error in a coupling's size was 7%, with 65 within 30%. DD-PBE0's was 7%, r²SCAN's 10% and PBEsol's 19%. HSE06's median error in 16 measured quadrupole couplings' sizes was 8%, and 58 of 71 centres had the point group of their source's model. Signs weren't checked, and many of the measured values were read from abstracts or from others' tables. Another 8 measured centres have no finished calculation.", "known_error": "In tests in HSE06 on a few centres, the largest coupling of the atom with the most spin changed by up to 7% in a cell twice as large (5 centres, in SiC, AlN, Si₃N₄ and HfO₂), by up to 3% with a higher cutoff and finer grids (9 centres), and by under 1% when relaxed further (10). In the first two of those tests, weaker couplings changed by up to 11% and 6%. All of those were at the Γ point. For five more centres in smaller cells of InGaZnO₄, In₂O₃ and ZnO, three of them at a mean-value point, the higher cutoff and finer grids changed none by over 4%. In narrower gaps the spin reaches further, and the errors are larger: for Se⁺ in Si, in PBEsol, 512 sites on a mesh changed the nearest Si's coupling by about 20%, and a weaker one by over a factor of two. Each PAW file was tested on a few small radicals or free ions, against all-electron X2C in PySCF in the same functional, with the coupling's operator by our own code. Each isotope below has VASP's error in a for the worst test with s-like spin, and for the worst with pure p or d spin, whose a comes from polarisation alone, where there was such a test. Those errors are percentages of the all-electron HSE06 value, and a positive one lies on the side away from zero. With p or d spin, much of r²SCAN's and PBEsol's difference from HSE06 in a is this error in the core's treatment, so b and the atoms' spins compare the functionals more fairly. The field gradients weren't tested in that way. Quadrupole couplings of B, Zn, Ga, Ge and In may be somewhat off. Searching 61 defects again, with three times the random moves, found a lower state at 7 of their 183 stable charges (4%).", "definitions": "Couplings are for H = S·A·I, with the state's whole spin S, and include the sign of the isotope's magnetic moment. The isotropic part a is the contact term. The axial part b is half of the dipolar principal value of largest size, so an axial tensor has a + 2b along its axis and a − b across it. At g = 2, 28.0 MHz splits a line by 1 mT. Vzz is the electric field gradient's principal value of largest size, and η is |Vxx − Vyy|/|Vzz|. In the methods other than HSE06, b and Vzz are from the principal values whose axes lie nearest to HSE06's. An atom's spin is the net spin, in electrons, of all the space that is nearer to it than to any other atom, so a vacancy's is shared among its neighbours. The parts by angular momentum are those within its PAW sphere, which misses much of a diffuse orbital and can take in some of a neighbour's. Places are in Å from the defect's middle. They and the axes are in the Cartesian frame of the primitive cell below. A small v is a vacancy.", "notes": ["In the search this charge was never the lowest, at any Fermi level in the gap, so it would be seen only out of equilibrium, as after light or irradiation.", "The quadrupole coupling of Al may be somewhat too small, through its PAW file."], "structure_in_HSE06": {"in_words": "One Y lies on a 4-fold site of Al, with 4 N at 2.14 to 2.92 Å and 1 O at 2.22 Å. One O lies 0.47 Å from a 4-fold site of N, with 3 Al at 1.83 to 2.01 Å and 1 Y at 2.22 Å. Those two atoms are 2.22 Å apart.", "atoms_as_element_x_y_z_spin": ["Y 0.94 -0.44 0.39 0.23", "O -0.94 0.44 -0.39 0.08", "Al -2.24 -0.54 0.43 0.00", "Al -0.65 0.39 -2.20 0.00", "Al -0.50 2.17 0.54 0.25", "N 2.76 0.49 -0.22 0.01", "N 1.02 -0.55 2.60 0.03", "N 0.98 -2.57 -0.21 0.02"]}, "spin_on_all_atoms_by_element": {"HSE06": {"Al": 0.42, "N": 0.26, "O": 0.08, "Y": 0.23}, "DD-PBE0": {"Al": 0.43, "N": 0.27, "O": 0.08, "Y": 0.23}, "r²SCAN": {"Al": 0.42, "N": 0.28, "O": 0.08, "Y": 0.23}, "PBEsol": {"Al": 0.43, "N": 0.3, "O": 0.07, "Y": 0.19}, "PBEsol on the mesh": {"Al": 0.43, "N": 0.28, "O": 0.08, "Y": 0.22}}, "isotopes": {"¹⁷O": {"I": "5/2", "γ/2π_MHz/T": -5.774, "Q_barn": -0.0256, "natural_abundance_percent": 0.038, "tests_on_radicals": {"with s-like spin": {"all_electron_a_in_HSE06_MHz": -275, "VASP's_error_percent": {"HSE06": 3, "r²SCAN": 15, "PBEsol": 6}}, "with pure p spin": {"all_electron_a_in_HSE06_MHz": -58.8, "VASP's_error_percent": {"HSE06": 5, "r²SCAN": 69, "PBEsol": 19}}, "VASP's_error_in_b_in_HSE06_percent": 2}}, "⁸⁹Y": {"I": "1/2", "γ/2π_MHz/T": -2.095, "natural_abundance_percent": 100.0, "tests_on_radicals": {"with pure d spin": "none", "with s-like spin": {"all_electron_a_in_HSE06_MHz": -782, "VASP's_error_percent": {"HSE06": 3, "r²SCAN": 4, "PBEsol": 3}}, "VASP's_error_in_b_in_HSE06_percent": 8}}, "²⁷Al": {"I": "5/2", "γ/2π_MHz/T": 11.103, "Q_barn": 0.1466, "natural_abundance_percent": 100.0, "tests_on_radicals": {"with s-like spin": {"all_electron_a_in_HSE06_MHz": 640, "VASP's_error_percent": {"HSE06": -1, "r²SCAN": -5, "PBEsol": 0}}, "with pure p spin": {"all_electron_a_in_HSE06_MHz": -118, "VASP's_error_percent": {"HSE06": 4, "r²SCAN": 11, "PBEsol": -4}}, "VASP's_error_in_b_in_HSE06_percent": 0}}, "¹⁴N": {"I": "1", "γ/2π_MHz/T": 3.078, "Q_barn": 0.02044, "natural_abundance_percent": 99.632, "tests_on_radicals": {"with s-like spin": {"all_electron_a_in_HSE06_MHz": 127, "VASP's_error_percent": {"HSE06": 2, "r²SCAN": 13, "PBEsol": 5}}, "with pure p spin": {"all_electron_a_in_HSE06_MHz": 26.2, "VASP's_error_percent": {"HSE06": 6, "r²SCAN": 67, "PBEsol": 22}}, "VASP's_error_in_b_in_HSE06_percent": 3}}}, "about_the_shells": "No symmetry was imposed on the runs. The approximate point group has those of the crystal's operations that keep the nearby atoms within 0.07 Å (0.2 Å in a flexible network, if its bonds match), and the main spins and their couplings within 15%, in HSE06 or on a mesh if one was run. Spins and tensors are averaged over it, since the supercell and its k-point often have less symmetry than the defect. Where they split like nuclei by more than that, the group found is too low. A shell is the nuclei of one element that lie about as far from the defect's middle and whose principal values match within about 5% of the largest, by symmetry or by chance. Its values are their mean, and its place, neighbours and axis are those of one of them. Only the defect's own atoms, those with the most spin and the most strongly coupled are given, and none that lies nearly as close to the defect's image in the next cell. The values are for one frozen structure, whose spin can be gathered on fewer atoms than ESR finds. A real centre that hops or tunnels between like distortions shows their average, and one on another of the host's sites may differ.", "approximate_point_group": "C1", "shells": [{"nucleus": "¹⁷O", "count": 1, "role": "the defect's own", "place_Å": "-0.94 0.44 -0.39", "from_the_nearest_atom_with_the_most_spin_Å": 2.01, "neighbours": "3 Al at 1.83 to 2.01 Å and 1 Y at 2.22 Å", "spin_on_each_atom": {"HSE06": 0.08, "DD-PBE0": 0.08, "r²SCAN": 0.079, "PBEsol": 0.073, "PBEsol on the mesh": 0.078}, "spin_in_its_sphere_in_HSE06": {"s": 0.009, "p": 0.034}, "isotropic_a_MHz": {"HSE06": -90.8, "DD-PBE0": -91.0, "r²SCAN": -91.9, "PBEsol": -94.6, "PBEsol on the mesh": -83.2}, "core's_part_of_a_in_HSE06_MHz": 4.68, "axial_b_MHz": {"HSE06": -8.0, "DD-PBE0": -8.02, "r²SCAN": -8.0, "PBEsol": -6.68, "PBEsol on the mesh": -7.65}, "principal_values_in_HSE06_MHz": [-107, -83.4, -82.2], "axis_of_b_in_HSE06": "0.39 0.64 0.67", "quadrupole_coupling_eQVzz/h_MHz": {"HSE06": 2.65, "DD-PBE0": 2.64, "r²SCAN": 2.64, "PBEsol": 2.52, "PBEsol on the mesh": 2.46}, "η_in_HSE06": 0.56}, {"nucleus": "⁸⁹Y", "count": 1, "role": "the defect's own", "place_Å": "0.94 -0.44 0.39", "from_the_nearest_atom_with_the_most_spin_Å": 2.99, "neighbours": "4 N at 2.14 to 2.92 Å and 1 O at 2.22 Å", "spin_on_each_atom": {"HSE06": 0.23, "DD-PBE0": 0.229, "r²SCAN": 0.225, "PBEsol": 0.188, "PBEsol on the mesh": 0.218}, "spin_in_its_sphere_in_HSE06": {"s": 0.016, "p": 0.083, "d": 0.138, "f": 0.012}, "isotropic_a_MHz": {"HSE06": -75.2, "DD-PBE0": -75.1, "r²SCAN": -68.7, "PBEsol": -69.2, "PBEsol on the mesh": -63.8}, "axial_b_MHz": {"HSE06": -11.7, "DD-PBE0": -11.7, "r²SCAN": -12.0, "PBEsol": -9.51, "PBEsol on the mesh": -11.4}, "principal_values_in_HSE06_MHz": [-98.5, -64.6, -62.4], "axis_of_b_in_HSE06": "-0.17 0.94 0.29"}, {"nucleus": "²⁷Al", "count": 1, "role": "the one with the most spin in HSE06", "place_Å": "-0.50 2.17 0.54", "neighbours": "3 N at 1.90 to 1.92 Å and 1 O at 2.01 Å", "spin_on_each_atom": {"HSE06": 0.252, "DD-PBE0": 0.252, "r²SCAN": 0.247, "PBEsol": 0.21, "PBEsol on the mesh": 0.233}, "spin_in_its_sphere_in_HSE06": {"s": 0.024, "p": 0.044, "d": 0.017}, "isotropic_a_MHz": {"HSE06": 225, "DD-PBE0": 226, "r²SCAN": 225, "PBEsol": 217, "PBEsol on the mesh": 221}, "axial_b_MHz": {"HSE06": 20.4, "DD-PBE0": 20.3, "r²SCAN": 20.1, "PBEsol": 16.4, "PBEsol on the mesh": 18.8}, "principal_values_in_HSE06_MHz": [266, 205, 204], "axis_of_b_in_HSE06": "-0.55 0.83 -0.12", "quadrupole_coupling_eQVzz/h_MHz": {"HSE06": 9.71, "DD-PBE0": 9.7, "r²SCAN": 9.48, "PBEsol": 9.25, "PBEsol on the mesh": 9.16}, "η_in_HSE06": 0.39}, {"nucleus": "¹⁴N", "count": 1, "place_Å": "-0.59 2.23 2.44", "from_the_nearest_atom_with_the_most_spin_Å": 1.91, "neighbours": "4 Al at 1.86 to 1.91 Å", "spin_on_each_atom": {"HSE06": 0.076, "DD-PBE0": 0.076, "r²SCAN": 0.077, "PBEsol": 0.069, "PBEsol on the mesh": 0.075}, "spin_in_its_sphere_in_HSE06": {"s": 0.014, "p": 0.032}, "isotropic_a_MHz": {"HSE06": 42.8, "DD-PBE0": 42.9, "r²SCAN": 45.4, "PBEsol": 43.9, "PBEsol on the mesh": 40.6}, "core's_part_of_a_in_HSE06_MHz": -1.7, "axial_b_MHz": {"HSE06": 2.56, "DD-PBE0": 2.57, "r²SCAN": 2.64, "PBEsol": 2.13, "PBEsol on the mesh": 2.44}, "principal_values_in_HSE06_MHz": [48.0, 40.4, 40.1], "axis_of_b_in_HSE06": "-0.35 0.60 0.72", "quadrupole_coupling_eQVzz/h_MHz": {"HSE06": -0.25, "DD-PBE0": -0.25, "r²SCAN": -0.24, "PBEsol": -0.23, "PBEsol on the mesh": -0.21}, "η_in_HSE06": 0.19}, {"nucleus": "¹⁴N", "count": 1, "place_Å": "1.00 3.11 -0.16", "from_the_nearest_atom_with_the_most_spin_Å": 1.9, "neighbours": "4 Al at 1.87 to 1.90 Å", "spin_on_each_atom": {"HSE06": 0.061, "DD-PBE0": 0.061, "r²SCAN": 0.061, "PBEsol": 0.054, "PBEsol on the mesh": 0.057}, "spin_in_its_sphere_in_HSE06": {"s": 0.011, "p": 0.027}, "isotropic_a_MHz": {"HSE06": 35.8, "DD-PBE0": 35.9, "r²SCAN": 37.8, "PBEsol": 37.0, "PBEsol on the mesh": 32.0}, "core's_part_of_a_in_HSE06_MHz": -1.43, "axial_b_MHz": {"HSE06": 2.16, "DD-PBE0": 2.17, "r²SCAN": 2.2, "PBEsol": 1.74, "PBEsol on the mesh": 2.0}, "principal_values_in_HSE06_MHz": [40.1, 33.7, 33.5], "axis_of_b_in_HSE06": "0.15 0.93 -0.33", "quadrupole_coupling_eQVzz/h_MHz": {"HSE06": -0.2, "DD-PBE0": -0.2, "r²SCAN": -0.19, "PBEsol": -0.19, "PBEsol on the mesh": -0.18}, "η_in_HSE06": 0.74}, {"nucleus": "²⁷Al", "count": 1, "place_Å": "-2.14 3.10 2.98", "from_the_nearest_atom_with_the_most_spin_Å": 3.09, "neighbours": "4 N at 1.86 to 1.90 Å", "spin_on_each_atom": {"HSE06": 0.014, "DD-PBE0": 0.014, "r²SCAN": 0.015, "PBEsol": 0.015, "PBEsol on the mesh": 0.016}, "spin_in_its_sphere_in_HSE06": {"s": 0.004, "p": 0.004, "d": 0.001}, "isotropic_a_MHz": {"HSE06": 34.3, "DD-PBE0": 34.5, "r²SCAN": 37.2, "PBEsol": 39.1, "PBEsol on the mesh": 34.7}, "axial_b_MHz": {"HSE06": 2.14, "DD-PBE0": 2.15, "r²SCAN": 2.21, "PBEsol": 1.81, "PBEsol on the mesh": 2.26}, "principal_values_in_HSE06_MHz": [38.5, 32.2, 32.0], "axis_of_b_in_HSE06": "0.97 -0.24 -0.02", "quadrupole_coupling_eQVzz/h_MHz": {"HSE06": 2.21, "DD-PBE0": 2.21, "r²SCAN": 2.15, "PBEsol": 1.99, "PBEsol on the mesh": 2.09}, "η_in_HSE06": 0.97}, {"nucleus": "²⁷Al", "count": 1, "place_Å": "1.00 4.87 0.46", "from_the_nearest_atom_with_the_most_spin_Å": 3.09, "neighbours": "4 N at 1.87 to 1.90 Å", "spin_on_each_atom": {"HSE06": 0.011, "DD-PBE0": 0.011, "r²SCAN": 0.011, "PBEsol": 0.012, "PBEsol on the mesh": 0.011}, "spin_in_its_sphere_in_HSE06": {"s": 0.003, "p": 0.003, "d": 0.001}, "isotropic_a_MHz": {"HSE06": 30.5, "DD-PBE0": 30.7, "r²SCAN": 32.1, "PBEsol": 37.9, "PBEsol on the mesh": 30.6}, "axial_b_MHz": {"HSE06": 1.39, "DD-PBE0": 1.39, "r²SCAN": 1.4, "PBEsol": 1.15, "PBEsol on the mesh": 1.32}, "principal_values_in_HSE06_MHz": [33.3, 29.3, 28.9], "axis_of_b_in_HSE06": "-0.13 0.71 0.69", "quadrupole_coupling_eQVzz/h_MHz": {"HSE06": 1.99, "DD-PBE0": 1.99, "r²SCAN": 1.92, "PBEsol": 1.82, "PBEsol on the mesh": 1.79}, "η_in_HSE06": 0.36}, {"nucleus": "²⁷Al", "count": 1, "place_Å": "1.00 -2.35 3.01", "from_the_nearest_atom_with_the_most_spin_Å": 5.37, "neighbours": "4 N at 1.85 to 1.90 Å", "spin_on_each_atom": {"HSE06": 0.005, "DD-PBE0": 0.005, "r²SCAN": 0.005, "PBEsol": 0.005, "PBEsol on the mesh": 0.005}, "spin_in_its_sphere_in_HSE06": {"s": 0.002, "p": 0.001, "d": 0.001}, "isotropic_a_MHz": {"r²SCAN": 15.3, "PBEsol": 17.6, "PBEsol on the mesh": 13.9}, "axial_b_MHz": {"HSE06": 0.73, "DD-PBE0": 0.74, "r²SCAN": 0.75, "PBEsol": 0.55, "PBEsol on the mesh": 0.77}, "principal_values_in_HSE06_MHz": [15.6, 13.6, 13.3], "axis_of_b_in_HSE06": "0.28 0.94 -0.17", "quadrupole_coupling_eQVzz/h_MHz": {"HSE06": -2.34, "DD-PBE0": -2.34, "r²SCAN": -2.22, "PBEsol": -2.03, "PBEsol on the mesh": -2.32}, "η_in_HSE06": 0.23}], "agreement_between_methods": {"about": "Each is against HSE06. The overlap is 1 − Σ|s − s′|/Σ(|s| + |s′|) over all atoms, and is 1 where their spins are the same. The counts and the mean are over the shells above that have a principal value of 5 MHz or more in HSE06, and the mean is of the changes' sizes, in the principal value whose axis lies nearest to that of HSE06's largest. DD-PBE0 has nearly HSE06's share of exact exchange in this host, so their agreement is little test.", "DD-PBE0": {"overlap_of_the_atoms'_spins": 1.0, "shells_with_the_same_sign_of_a": "8 of 8", "same_strongest_shell": true, "mean_change_in_the_largest_principal_value_percent": 0}, "r²SCAN": {"overlap_of_the_atoms'_spins": 0.98, "shells_with_the_same_sign_of_a": "8 of 8", "same_strongest_shell": true, "mean_change_in_the_largest_principal_value_percent": 5}, "PBEsol": {"overlap_of_the_atoms'_spins": 0.88, "shells_with_the_same_sign_of_a": "8 of 8", "same_strongest_shell": true, "mean_change_in_the_largest_principal_value_percent": 9}}, "host_crystal": {"space_group": "P6_3mc", "primitive_cell_Å": ["3.1071 0.0000 0.0000", "-1.5536 2.6908 0.0000", "0.0000 0.0000 4.9789"], "supercell_matrix": [[-4, 0, 0], [1, -2, 2], [2, 5, 0]], "nearest_image_Å": 12.4}, "run_times": ["a rough start in PBEsol or PBEsol+U, an HSE06 relaxation, and the couplings in HSE06 and then in the three other methods, and in PBEsol on a mesh, in VASP (160 atoms): 3,290 s on 16 vCPUs (AMD EPYC)."]}